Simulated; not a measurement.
{"formula": "CaTaSbO6", "space_group": "P-31c", "property": "band gap", "method": {"name": "HSE06, without phonons or spin–orbit coupling, but for the values that name the coupling", "program": "dft"}, "notes": ["HSE06's band edges were sought on its k-mesh, at points where the ground state's bands lie at or near their edges, and where its own levels pointed to a narrower gap. So a place that symmetry doesn't fix is usually taken from those bands, and is only rough.", "The change that spin–orbit coupling makes to the gap is from HSE06 made self-consistent with it.", "Coordinates of k are in the reciprocal axes of the conventional cell."], "structure": {"cell": {"a": 5.287, "c": 9.955}, "sites": [["Ca", "2b", 0, 0, 0], ["Ta", "2c", "1/3", "2/3", 0.25], ["Sb", "2d", "2/3", "1/3", 0.25], ["O", "12i", -0.001, 0.3705, 0.1413]], "relaxed_in": "r²SCAN", "starting_structure": "a calculated one from the Alexandria database"}, "values": {"band_gap_eV": 4.88, "gap_type": "indirect", "valence_top_at": "near k = (0.5, −0.25, 0.45)", "conduction_bottom_at": "Γ", "least_direct_gap_eV": 4.95, "least_direct_gap_at": "Γ", "band_gap_with_spin_orbit_eV": 4.88, "least_direct_gap_with_spin_orbit_eV": 4.92}, "ground_state": {"method": "r²SCAN", "program": "dft", "energy_above_hull_meV_per_atom": 63, "band_gap_eV": 3.8, "band_gap_with_spin_orbit_eV": 3.79, "magnetic_order": "none"}, "notes_on_the_results": {"on_the_method": {"known_error": "In our tests on 35 oxides of early transition metals to which it gave over 4 eV, HSE06's gap was always wider than the measured one, mostly an edge of absorption, by 1.0 eV on average."}}, "run_times": {"this_property": ["HSE06 single point with band energies, 2 runs (18 atoms, 32 k-points): 30 s (bands at 1 k-point) and 31 s (bands at 2 k-points) on 16 vCPUs (AMD EPYC).", "HSE06+SOC single point with band energies (18 atoms, 32 k-points, bands at 1 k-point): 1.8 min on 32 vCPUs (AMD EPYC).", "Together these used 74 vCPU-minutes."]}}